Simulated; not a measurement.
{"formula": "Ti2Nb2In", "space_group": "C2/m", "property": "magnetic ground state among collinear orders", "method": {"name": "r²SCAN", "program": "dft", "known_error": "On metals with no moment on V to Ni or in an f shell in our tests, it told rightly whether a magnet has a net moment or is an antiferromagnet in 4 of 7, gave moments to 7 of 18 that have no magnetic order, and made weak magnets' moments several times too large. Its competing phases and elements may have used any of our builds. Put on one zero, their energies agreed within 0.13 meV per atom in nine of ten, but about one magnetic run in fifty ended in another state."}, "notes": ["The moments are spins alone, and a site's is that within a sphere whose radius is about 0.4 of its atom's shortest bond.", "The polarisation is averaged over about 0.1 eV.", "r²SCAN can give a metal moments that are too large, or that the real one lacks, and can choose the wrong order."], "caution": "Some of these results are doubtful; see the notes after them.", "values": {"magnetic_order": "ferromagnetic", "kind_of_order_is_decided_in_this_method": true, "net_moment_μB_per_formula_unit": 2.13, "magnetisation_T": 0.27, "site_moments_μB": {"Ti": 0.89, "Nb": -0.05, "In": -0.03}, "spin_polarisation_at_fermi_level_percent": 32, "list_of_orders": [{"order": "parallel spins", "energy_meV_per_magnetic_atom": 0}, {"order": "spins opposed in none of the Ti–Ti pairs at 2.89 Å, none at 2.94 Å, all at 4.61 Å and half at 4.68 Å", "energy_meV_per_magnetic_atom": 16.4}, {"order": "spins opposed in none of the Ti–Ti pairs at 2.89 Å, none at 2.94 Å, none at 4.61 Å and all at 4.68 Å", "energy_meV_per_magnetic_atom": 27}, {"order": "spins opposed in half of the Ti–Ti pairs at 2.89 Å, none at 2.94 Å, none at 4.61 Å and none at 4.68 Å", "energy_meV_per_magnetic_atom": 31}, {"order": "spins opposed in all of the Ti–Ti pairs at 2.89 Å, none at 2.94 Å, none at 4.61 Å and none at 4.68 Å (0.7 μB on Ti)", "energy_meV_per_magnetic_atom": 44}]}, "structure": {"cell": {"a": 13.995, "b": 4.613, "c": 2.887, "beta": 97.05}, "sites": [["Ti", "4i", 0.3963, 0, 0.5369], ["Nb", "4i", 0.2066, 0, 0.8351], ["In", "2a", 0, 0, 0]], "relaxed_in": "r²SCAN", "starting_structure": "a calculated one from the Alexandria database"}, "ground_state": {"method": "r²SCAN", "program": "dft", "energy_above_hull_meV_per_atom": 66}, "notes_on_the_results": {"notes": ["By their coarse meshes of k-points, the list's energies can be several meV off.", "This is the lowest state found from 14 collinear starts. The list's distances and energies, per Ti, are from rougher runs with fewer k-points, on the structure relaxed from parallel spins. With the two compared states relaxed and with the full k-points, the best other state lies 14.2 meV per Ti higher. The list leaves out further states, from +48 up."]}}